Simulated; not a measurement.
{"formula": "TiF2", "space_group": "Pc", "property": "effective masses", "method": {"name": "r²SCAN+U+rVV10 without spin–orbit coupling or phonons, as the bare bands' conductivity masses, averaged over each edge's carriers at 300 K", "program": "The DFT code and BoltzTraP2 26.3.1"}, "notes": ["The layers lie in the bc plane.", "A carrier's mass is the harmonic mean over directions.", "The distance to the next band is the least at one k-point, among the states within 0.1 eV of the edge.", "The moments are held in their order, which a real crystal may have lost at 300 K. Another order, even of nearly the same energy, can halve or double a heavy mass.", "Values are capped at 50 mₑ. A heavier mass is only rough, and the interpolation's noise can make it far too light.", "These masses can depend strongly on the U, and with the same U two codes differed by a quarter in one of our tests. Real carriers in such a crystal may hop as small polarons, which are left out.", "The remaining notes are on the crystal's structure and ground state.", "A non-collinear magnetic order, of which none was calculated, may be lower.", "In our tests on five chlorides and bromides, the gap in r²SCAN with a U was up to 1.5 eV too narrow. We have tested no fluoride, whose gap may be several eV too narrow.", "r²SCAN+U+rVV10 can choose the wrong magnetic order, or give one to a crystal that really has none.", "A U can give moments to a compound with one d electron that really has none, as it does the metal SrVO₃, and VO₂, whose ions really pair.", "With a U, an order of the d orbitals can distort a crystal far more than it really does."], "caution": "Some of these results are doubtful; see the notes after them.", "values": {"electron_mass_mₑ": 2.2, "electron_masses_by_direction_mₑ": {"along c": 1.1, "along b": 2.3, "normal to the bc plane": "over 50"}, "electron_mass_within_layers_mₑ": 1.5, "electron_density_of_states_mass_mₑ": 5.1, "effective_density_of_conduction_states_at_300_K_per_cm3": 2.9e+20, "distance_to_the_next_conduction_band_of_its_spin_eV": 0.69, "hole_mass_mₑ": 3.6, "hole_masses_by_direction_mₑ": {"along c": 1.7, "along b": 4.5, "normal to the bc plane": "over 50"}, "hole_mass_within_layers_mₑ": 2.4, "hole_density_of_states_mass_mₑ": 6.0, "effective_density_of_valence_states_at_300_K_per_cm3": 3.7e+20, "distance_to_the_next_valence_band_of_its_spin_eV": 0.13}, "structure": {"cell": {"a": 5.113, "b": 2.926, "c": 5.139, "beta": 109.3}, "sites": [["Ti", "2a", 0, 0.2419, 0], ["F", "2a", 0.2583, 0.2567, 0.4123], ["F", "2a", 0.7415, 0.2567, 0.2424]], "relaxed_in": "r²SCAN+U+rVV10 (U = 1.4 eV on Ti)", "starting_structure": "a calculated one from the Open Quantum Materials Database"}, "ground_state": {"method": "r²SCAN+U+rVV10", "program": "dft", "energy_above_hull_meV_per_atom": 348, "magnetic_order": "antiferromagnetic"}, "notes_on_the_results": {"notes": ["Electrons: 1.09 mₑ along c, 2.32 along b and 1400 normal to the bc plane, with a harmonic mean of 2.22. Within the layers the mass runs from 1.09 mₑ along c to 2.32 along b, with a harmonic mean of 1.48. Their density-of-states mass, with all bands and valleys, is 5.06 mₑ. At the edge's own wavevector, the next band of its spin lies 0.83 eV higher. Among the states within 0.1 eV of the edge, that vertical distance falls to about 0.69 eV.", "Holes: 1.68 mₑ along c, 4.50 along b and 150 normal to the bc plane, with a harmonic mean of 3.64. Within the layers the mass runs from 1.68 mₑ along c to 4.50 along b, with a harmonic mean of 2.44. Their density-of-states mass, with all bands and valleys, is 6.00 mₑ. At the edge's own wavevector, the next band of its spin lies 0.33 eV lower. Among the states within 0.1 eV of the edge, that vertical distance falls to about 0.13 eV.", "The magnetic cell is twice as large as the crystal's primitive cell. That folds the bands, so the next band can be the same one, brought from another wavevector.", "The remaining notes are on the crystal's structure and ground state.", "The crystal's structure is within 0.1 Å of space group R3m.", "The crystal's relaxation began in space group R3m with 3 atoms in the primitive cell, and didn't keep that symmetry.", "The crystal lies 348 meV per atom above another structure of this formula, one from the Materials Project in space group Fm-3m."], "on_the_method": {"known_error": "We have no test on magnets or on bands as narrow as its holes', whose masses depend strongly on the functional and the U, and whose real carriers often hop as small polarons."}}, "run_times": {"this_property": ["r²SCAN+U+rVV10 single point with band energies, 5 runs (12 atoms, 400 k-points, spin-polarised): from 50 s (bands at 320 k-points) to 86 s (bands at 120 k-points) on 16 vCPUs (Intel Xeon), summing to 5.0 min.", "BoltzTraP2, band interpolation and Boltzmann transport (12 atoms, 6 bands, 493 irreducible k-points): 10 s on 4 vCPUs (Intel Xeon).", "Together these used 81 vCPU-minutes."]}}